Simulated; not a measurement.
{"reaction": "Ru(PhEt)(C4H6) → Ru(C4H6) + PhEt", "what": "Loss of PhEt from (butadiene)(ethylbenzene)ruthenium as a neutral molecule, in the gas", "ligands": {"PhEt": "ethylbenzene", "C4H6": "butadiene"}, "about": "Each species is calculated as one uncharged molecule in vacuum, in its lowest form found, whatever its form in a real solid, liquid or vapour. Molecules are chosen to fill series, and some have never been made.", "series": ["Loss of PhEt from Ru(PhEt)Z (Z neutral) as a neutral molecule, in the gas"], "method": {"program": "The DFT code, in Gaussian basis sets, with all electrons and scalar relativity (X2C).", "structures": "Shapes, conformers and spins were searched with the learned potential OrbMol-v2. The lowest few of each spin were then relaxed in PBE0-D3(BJ), which also gave the harmonic vibrations. That used x2c-TZVPPall on C and H, and the energies' basis on other atoms.", "energies": "Single points on those structures, each with a search for lower electronic states, in x2c-TZVPPall (quadruple zeta from K on) with added diffuse functions, and with no counterpoise correction. Open shells are unrestricted, and so is a singlet where that lowers it. Each species has the spin that is lowest in ωB97M-V, which is the main method. ωB97M(2) is a double hybrid. Its second-order term can fail badly for a partly filled d shell, above all in the first row.", "CCSD(T)": "On restricted Hartree–Fock orbitals, in x2c-TZVPPall, plus MP2's change on going to x2c-QZVPPall with added diffuse functions. Hf to Hg instead have cc-pwCVTZ-PP and cc-pwCVQZ-PP, with core potentials. The valence is correlated, with any shells just under it, and the rest is frozen. It isn't extrapolated to a complete basis.", "thermal_terms": "An ideal gas at 1 bar, of rigid rotors with PBE0-D3(BJ)'s unscaled harmonic vibrations. The entropy of modes under about 100 cm⁻¹ is damped by Grimme's formula. Only one conformer counts, so entropies and free energies of floppy molecules are rough. All the methods share these terms, and the spin–orbit shift.", "charges_and_bond_orders": "Intrinsic charges and spin populations come from the DFT code's own form of intrinsic atomic orbitals, and bond orders are Wiberg–Mayer indices in similar orbitals.", "spin_orbit_coupling": "Its shift is that of self-consistent two-component PBE0, in a triple-zeta basis with spin–orbit core potentials on heavy atoms. A light degenerate radical has its first-order lowering instead, and a free F, Cl or Br atom has its hydride's shift plus that lowering (an atom's from the DFT code's built-in PBE atom)."}, "check_against_measurements": "This reaction counts as unchecked, as the check had too few cases like it. On 25 measured binding enthalpies of neutral ligands (mostly CO on transition metals, and amines and ethers on group 13), ωB97M-V is off by a mean of 13 kJ/mol (12%), and misses the marks that were set beforehand.", "check_of_the_search": "Of 139 random reactions that were searched again, with 2.5 times the effort and other random starts, 0 of 263 species and 2 of 32 saddles came out over 4 kJ/mol lower. The largest fall in a barrier was 41 kJ/mol (13%). The reaction enthalpies moved by a mean of 0.1 kJ/mol (0.04%). That leaves out 1 whose repeat hadn't ended.", "doubts": ["Some of these results are doubtful; see the notes after them."], "products_less_reactants": {"enthalpy_at_298_K_kJ_per_mol": {"ωB97M-V": 302.1, "PBE0-D3(BJ)": 301.7, "r²SCAN-D4": 310.2, "ωB97M(2)": 359.4, "CCSD(T)": 337.1}, "agreement": "The 5 values agree on its sign. They span 58 kJ/mol, or 19% of ωB97M-V's.", "its_parts_kJ_per_mol": {"ωB97M-V electronic energy": 309.2, "spin–orbit shift": -0.5, "PBE0-D3(BJ) zero-point energy": -8.2, "heating to 298 K": 1.6}, "PBE0-D3(BJ)_entropy_at_298_K_J_per_mol_K": 201, "ωB97M-V_Gibbs_energy_at_1_bar_kJ_per_mol": {"298 K": 242, "500 K": 201, "700 K": 161}, "D3(BJ)_dispersion's_part_of_PBE0's_value_kJ_per_mol": 22.9}, "the_broken_bond_in_PBE0-D3(BJ)": {"ligand": "PhEt", "binds": "by 6 of its 6 possible donor atoms", "distances_Å": {"Ru–C": [2.19, 2.191, 2.204, 2.205, 2.215, 2.229]}, "sum_of_those_bonds'_orders": 1.85, "ligand's_intrinsic_charge_e": -0.15, "ligand's_Bader_charge_e": -0.18, "electronic_energy_to_part_the_unrelaxed_fragments_kJ_per_mol": 344, "their_relaxation_afterwards_kJ_per_mol": {"the rest": -19, "the ligand": -15}}, "ceilings_on_the_rate": {"method": "A rough ceiling, as no path was searched: the equilibrium constant, times the rate at which the two products would rejoin if every collision of hard spheres 5 Å across did so, and at most kT/h. A barrier to rejoining, a change of spin or the need to line up makes the real rate lower, perhaps by powers of ten. It's the forward rate alone, in the high-pressure limit, so a small molecule at a reactor's pressure can be far slower, and a surface far faster. The rates aren't checked against measurements, and an error of 10 kJ/mol changes one 8-fold at 300 °C. The methods share their entropies, whose error can be tenfold too, and isn't in the spread.", "200 °C": {"log10_of_the_rate_per_s": {"ωB97M-V": -13.1, "PBE0-D3(BJ)": -13.1, "r²SCAN-D4": -14.0, "ωB97M(2)": -19.4, "CCSD(T)": -17.0}, "spread_across_methods_in_powers_of_ten": 6.4, "in_ωB97M-V": {"set_by": "the products' parting", "ΔH_kJ_per_mol": 300, "log10_of_the_prefactor_of_exp(−ΔH/RT)_per_s": 20.0}}, "300 °C": {"log10_of_the_rate_per_s": {"ωB97M-V": -7.4, "PBE0-D3(BJ)": -7.3, "r²SCAN-D4": -8.1, "ωB97M(2)": -12.6, "CCSD(T)": -10.5}, "spread_across_methods_in_powers_of_ten": 5.3, "in_ωB97M-V": {"set_by": "the products' parting", "ΔH_kJ_per_mol": 298, "log10_of_the_prefactor_of_exp(−ΔH/RT)_per_s": 19.8}}, "400 °C": {"log10_of_the_rate_per_s": {"ωB97M-V": -3.3, "PBE0-D3(BJ)": -3.3, "r²SCAN-D4": -3.9, "ωB97M(2)": -7.8, "CCSD(T)": -6.0}, "spread_across_methods_in_powers_of_ten": 4.5, "in_ωB97M-V": {"set_by": "the products' parting", "ΔH_kJ_per_mol": 296, "log10_of_the_prefactor_of_exp(−ΔH/RT)_per_s": 19.7}}}, "species": [{"species": "Ru(PhEt)(C4H6)", "name": "(butadiene)(ethylbenzene)ruthenium", "formula": "C12H16Ru", "spin": "singlet", "spins_tried": ["singlet", "triplet"], "starts_relaxed": {"by the learned potential": 46, "by DFT, until clearly higher": 7}, "in_PBE0-D3(BJ)": {"bonds_to_the_centre": [{"ligand": "PhEt", "count": 1, "binds": "by 6 of its 6 possible donor atoms", "distances_Å": {"Ru–C": [2.19, 2.191, 2.204, 2.205, 2.215, 2.229]}, "sum_of_those_bonds'_orders": 1.85, "ligand's_intrinsic_charge_e": -0.15}, {"ligand": "C4H6", "count": 1, "binds": "by 4 of its 4 possible donor atoms", "distances_Å": {"Ru–C": [2.119, 2.124, 2.145, 2.154]}, "sum_of_those_bonds'_orders": 2.0, "ligand's_intrinsic_charge_e": -0.45}], "angles_degrees": {"C4H6–Ru–PhEt": [174]}, "centre's_charge_e": {"intrinsic": 0.6, "Bader": 0.64}, "dipole_moment_D": 2.2, "highest_filled_level_eV": -5.36, "orbital_gap_eV": 5.12, "zero_point_energy_kJ_per_mol": 649.6, "entropy_at_298_K_J_per_mol_K": 456, "strongest_harmonic_infrared_bands_[cm⁻¹,km/mol]": [[828, 30], [3055, 23], [3112, 34], [3124, 52], [3197, 48]], "atoms_Å": "Ru 0.000 0.000 0.000; C -0.266 3.860 0.521; C -1.505 2.998 0.361; C -1.313 1.732 -0.426; C -2.117 0.604 -0.128; C -1.938 -0.621 -0.811; C -0.998 -0.711 -1.862; C -0.184 0.402 -2.145; C -0.341 1.627 -1.448; H 0.555 3.274 0.936; H 0.064 4.281 -0.430; H -0.469 4.696 1.192; H -2.300 3.578 -0.122; H -1.889 2.724 1.347; H -2.829 0.666 0.686; H -2.537 -1.481 -0.541; H -0.846 -1.644 -2.386; H 0.603 0.312 -2.882; H 0.307 2.460 -1.675; C 2.044 -0.676 0.060; C 1.209 -1.534 0.834; C 0.450 -0.913 1.859; C 0.618 0.498 1.993; H 2.685 0.047 0.555; H 2.477 -1.094 -0.843; H 1.043 -2.576 0.586; H -0.296 -1.476 2.407; H -0.086 1.018 2.635; H 1.618 0.921 2.014"}}, {"species": "Ru(C4H6)", "name": "(butadiene)ruthenium", "formula": "C4H6Ru", "spin": "singlet", "spins_tried": ["singlet", "triplet", "quintet"], "electronic_energies_of_other_low_spins_over_this_one_kJ_per_mol": {"triplet": {"ωB97M-V": 42.1, "PBE0-D3(BJ)": 36.3, "r²SCAN-D4": 34.4, "ωB97M(2)": 61.2}}, "starts_relaxed": {"by the learned potential": 54, "by DFT, until clearly higher": 5}, "in_PBE0-D3(BJ)": {"bonds_to_the_centre": [{"ligand": "C4H6", "count": 1, "binds": "by 4 of its 4 possible donor atoms", "distances_Å": {"Ru–C": [2.037, 2.037, 2.056, 2.056]}, "sum_of_those_bonds'_orders": 2.8, "ligand's_intrinsic_charge_e": -0.29}], "centre's_charge_e": {"intrinsic": 0.29, "Bader": 0.37}, "dipole_moment_D": 2.16, "highest_filled_level_eV": -4.79, "orbital_gap_eV": 3.34, "zero_point_energy_kJ_per_mol": 228.6, "entropy_at_298_K_J_per_mol_K": 306, "strongest_harmonic_infrared_bands_[cm⁻¹,km/mol]": [[907, 24], [984, 36], [3081, 56], [3156, 18], [3167, 24]], "atoms_Å": "Ru 0.000 0.000 0.000; C -1.827 0.625 -0.706; C -1.265 1.583 0.202; C 0.064 2.035 -0.067; C 0.718 1.489 -1.222; H -1.828 0.804 -1.780; H -2.726 0.113 -0.364; H -1.730 1.841 1.149; H 0.584 2.626 0.680; H 1.794 1.645 -1.281; H 0.237 1.507 -2.199"}}, {"species": "PhEt", "name": "ethylbenzene", "formula": "C8H10", "smiles": "CCc1ccccc1", "spin": "singlet"}], "notes_on_the_results": {"doubts": ["ωB97M-V's reaction energy is 35 kJ/mol below CCSD(T)'s 344 (both electronic), so the main value is unsure.", "The reaction energy by ωB97M(2) lies 49 kJ/mol outside the range of ωB97M-V, PBE0-D3(BJ) and r²SCAN-D4. Either side may be wrong, as where one determinant describes a species badly."]}, "run_times": ["search over shapes, conformers and spins, with the learned potential OrbMol-v2, 3 runs (11 to 29 atoms): 34 to 417 s each on 4 vCPUs (AMD EPYC).", "PBE0-D3(BJ) relaxations and vibrations, in the DFT code (29 atoms): 961 s on 16 vCPUs (AMD EPYC).", "single points in four functionals, with PBE0's charges and bond orders, in the DFT code (29 atoms): 237 s on 16 vCPUs (AMD EPYC).", "PBE0-D3(BJ) relaxations and vibrations, in the DFT code (11 atoms): 573 s on 4 vCPUs (AMD EPYC).", "single points in four functionals, with PBE0's charges and bond orders, in the DFT code, 2 runs (11 atoms): 322 to 638 s each on 4 vCPUs (AMD EPYC).", "PBE0-D3(BJ) relaxations and vibrations, in the DFT code (18 atoms): 66 s on 8 vCPUs (AMD EPYC).", "single points in four functionals, with PBE0's charges and bond orders, in the DFT code (18 atoms): 55 s on 8 vCPUs (AMD EPYC).", "PBE0 single points without and with spin–orbit coupling, in the DFT code (29 atoms): 49 s on 8 vCPUs (AMD EPYC).", "CCSD(T) in a triple-zeta basis, and MP2 in a quadruple-zeta one, in the DFT code (29 atoms): 90 s on one H200.", "PBE0 single points without and with spin–orbit coupling, in the DFT code, 2 runs (11 to 18 atoms): 8 to 27 s each on 4 vCPUs (AMD EPYC).", "CCSD(T) in a triple-zeta basis, and MP2 in a quadruple-zeta one, in the DFT code, 2 runs (11 to 18 atoms): 53 to 154 s each on 16 vCPUs (AMD EPYC).", "PBE0-D3(BJ) single points of the two unrelaxed fragments, in the DFT code (11 atoms): 26 s on 8 vCPUs (AMD EPYC)."]}